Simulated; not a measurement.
{"formula": "SrMgAgGa2", "space_group": "Imm2", "property": "orbital make-up of the electronic states", "method": {"name": "r²SCAN, with Löwdin's projections of the states", "program": "our DFT code", "known_error": "In our tests on 61 crystals, our DFT code and VASP agreed within 0.05 eV on a centre and 1 point on a share nine times in ten, but another choice of orbitals often changes a share by 10 to 60% of itself, and typically moves a centre by 0.1 eV, or by 0.3 for an early metal's d and 0.7 for a metal's p."}, "notes": ["Our DFT code projects the states on free atoms' orbitals, made orthogonal by Löwdin's method, and our own script averages over energy, so counts and shares are approximate.", "A shell's centre is the mean energy of the middle 80% of its filled states, over all its element's atoms, and its marks are the means around their 10% and 90% points. Its count includes its share of the bonds, so a formally empty shell has one too.", "Energies are from the Fermi level, and states are counted down to −12 eV, or −17 for Ga 4s and Ga 4p. A shell may have gaps between its marks, so its centre is a mean and needn't be a level. Weight in a distant band can pull a mark far out, and the centre too.", "Densities of states are of both spins, and are converged to about 5%, except beside narrow peaks and in dips. Those at the Fermi level are averaged over about 0.1 eV, so beside a steep edge they take in its tail.", "The rest of the states lies in shells that aren't named, such as most elements' outer s, or in no orbital, as between the atoms. Most metals' empty p shells aren't projected on, so their neighbours' counts and shares take in part of that weight.", "The empty d shell of Sr is projected on for the shares, and not for the counts.", "The d shell of Sr is wide enough to take in part of the neighbours' states, so its weight at the Fermi level can be too high."], "structure": {"cell": {"a": 4.323, "b": 4.463, "c": 11.646}, "sites": [["Sr", "2a", 0, 0, 0], ["Mg", "2b", 0, 0.5, 0.2545], ["Ag", "2a", 0, 0, 0.6133], ["Ga", "2a", 0, 0, 0.3873], ["Ga", "2b", 0, 0.5, 0.7551]], "relaxed_in": "r²SCAN", "starting_structure": "a calculated one from the Alexandria database"}, "values": {"filled_shells": {"Ag 4d": {"electrons_per_atom": 9.8, "centre_eV": -5.24, "lower_mark_eV": -5.7, "upper_mark_eV": -4.7}, "Ga 4s": {"electrons_per_atom": 1.4, "centre_eV": -6.17, "lower_mark_eV": -8.5, "upper_mark_eV": -2.0}, "Ga 4p": {"electrons_per_atom": 2.8, "centre_eV": -2.27, "lower_mark_eV": -6.1, "upper_mark_eV": -0.4}}, "states_at_the_fermi_level_per_eV_per_atom": 0.42, "mean_states_per_eV_per_atom_in_ranges_from_the_fermi_level": {"−1.5 to 0 eV": 0.45, "−0.3 to 0 eV": 0.49, "0 to 0.3 eV": 0.38, "0 to 1.5 eV": 0.3}, "shares_at_the_fermi_level_percent": {"Ga 4p": 47, "Sr 4d": 27, "Ga 4s": 4, "Ag 4d": 2, "the rest": 20}, "states_at_the_fermi_level_per_eV_per_atom_of_its_element": {"Sr 4d": 0.57, "Ag 4d": 0.048, "Ga 4s": 0.038, "Ga 4p": 0.5}}, "ground_state": {"method": "r²SCAN", "program": "our DFT code", "energy_above_hull_meV_per_atom": 69, "magnetic_order": "none"}, "notes_on_the_results": {"notes": ["Within 1.5 eV of the Fermi level the density of states, per eV and atom and averaged over about 0.1 eV, is highest (0.55) at −0.30 eV. It stays above half of that from −2.23 to +1.13 eV, which reaches beyond those 1.5 eV. Within 1.5 eV of the Fermi level it is lowest (0.18) at +1.45 eV."]}, "run_times": {"this_property": ["Our DFT code, r²SCAN single point with density of states, 2 runs (5 atoms, 9×9×9 k-mesh, 16×16×16 k-mesh for the density of states): 27 to 30 s each on 16 vCPUs (AMD EPYC).", "Of these, the runs added for the analysis of the shells (methods run: r²SCAN) used 7.2 vCPU-minutes.", "Of these, the runs added for the analysis of the Fermi level (methods run: r²SCAN) used 8.0 vCPU-minutes.", "A calculation may also rest on runs that weren't added for it."]}}